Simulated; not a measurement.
{"formula": "CrAsO4", "space_group": "Imma", "property": "surface energy and band edges", "of": {"face": "(1 0 0)", "terminations": ["O (out of 3 O), with CrAsO2 at 1.37 Å beneath it as cut", "2 O (out of 3 O), with 2 O at 0.84 Å, Cr2As2 at 1.21 Å, 2 O at 1.59 Å, 3 O at 2.45 Å and CrAsO2 at 3.87 Å beneath it as cut"]}, "method": {"name": "r²SCAN+U (U = 1 eV on Cr) on a slab, with HSE06 for the band edges that are marked so", "program": "dft", "known_error": "Magnets with a gap are untested, and on ten faces of other crystals ionisation energies were on average 0.8 eV too low in r²SCAN and 0.4 eV off in HSE06, and up to 1.7 and 1.1 too low. No slab in those tests had a U."}, "notes": ["The slab was started in the crystal's magnetic order, and no other was tried at the face.", "The band edges are the crystal's own, and leave out the face's states in the gap, which either side may hold.", "The moments are sizes, for each element's outermost atoms, however deep those lie. Each is within a sphere whose radius is about 0.4 of its atom's shortest bond, so a change in that bond at the face changes the value by that alone.", "The cut shares one plane's atoms unevenly between the two sides, and a face that ends in a whole plane can have very different values.", "The cut breaks 9.2 Cr–O (1.99 to 2.01 Å) bonds per nm², for the two new faces together.", "The slab's two sides differ, so its energy and stress are their means, and any pair of numbers is in the order of the terminations.", "With a U, the d or f electrons at a face may have several states, and no other was sought.", "The slab is bare and stoichiometric. A learned potential (PET-OMat) chose its cut and starting positions, from which r²SCAN+U relaxed it, with its middle held. A reconstruction may have been missed.", "The remaining notes are on the crystal's structure and ground state.", "A real form can lie above another if it is made at high pressure or temperature. DFT can also misrank two forms, as r²SCAN puts rutile above anatase, and hcp Co above bcc.", "In our tests on oxides, the gap in r²SCAN with a U missed measured ones by 0.5 eV on average, and was about as often too wide as too narrow.", "r²SCAN+U can choose the wrong magnetic order, or give one to a crystal that really has none."], "caution": "Some of these results are doubtful; see the notes after them.", "values": {"mean_surface_energy_J_per_m2": 1.09, "ionisation_energy_eV": [8.45, 7.49], "electron_affinity_eV": [5.53, 4.57], "ionisation_energy_hse06_eV": [9.52, 8.51], "electron_affinity_hse06_eV": [5.05, 4.04], "filled_surface_states_above_valence_top_eV": 0.82, "empty_surface_states_below_conduction_bottom_eV": 0.52, "mean_tensile_surface_stress_averaged_over_directions_N_per_m": 0.3, "outer_atoms_move_out_from_slab_middle_A": [{"O": 0.03}, {"O": 0.0}], "moment_within_spheres_of_topmost_atoms_μB": [{"Cr": 2.35}, {"Cr": 2.38}], "their_moment_within_spheres_in_the_crystal_μB": [{"Cr": 2.44}, {"Cr": 2.42}]}, "structure": {"cell": {"a": 10.622, "b": 13.338, "c": 6.499}, "sites": [["Cr", "4a", 0, 0, 0], ["Cr", "8g", 0.25, 0.1357, 0.25], ["As", "4e", 0, 0.25, 0.061], ["As", "8g", 0.25, 0.5742, 0.25], ["O", "8h", 0, 0.144, 0.9248], ["O", "8i", 0.1287, 0.25, 0.2199], ["O", "16j", 0.1357, 0.0184, 0.2078], ["O", "16j", 0.2146, 0.1414, 0.5452]], "relaxed_in": "r²SCAN+U (U = 1 eV on Cr)", "starting_structure": "a calculated one from the Materials Project", "slab": {"atoms": 108, "thickness_A": 15.9, "surface_cell": {"a": 6.5, "b": 13.34, "gamma": 90.0}}}, "ground_state": {"method": "r²SCAN+U", "program": "dft", "energy_above_hull_meV_per_atom": 17, "magnetic_order": "ferrimagnetic", "kind_of_order_is_decided_in_this_method": false}, "notes_on_the_results": {"notes": ["Another cut of this face, which the learned potential puts about as low or lower, wasn't calculated to the end or failed a check.", "The remaining notes are on the crystal's structure and ground state.", "The crystal lies 17 meV per atom above another structure of this formula, one from our own calculations in space group Pbcn.", "The magnetic order is undecided, since the lowest states are too close to rank with confidence.", "The gap depends on the order: in r²SCAN+U and on the same k-points, another state, with opposed spins and no net moment, has a gap that is 0.16 eV narrower."]}, "run_times": {"this_property": ["The learned potential PET-OMat, first guess at the structure, which DFT may not use (36 atoms): 9 s on 4 vCPUs (Intel Xeon).", "The learned potential PET-OMat, screening and relaxations of candidate slabs, 5 runs: from 2.4 min (at most 96 atoms, 1 face) to 9.5 min (at most 200 atoms, 8 faces) on 16 vCPUs, summing to 26 min.", "r²SCAN+U single point, 31 runs (spin-polarised): from 21 s (36 atoms, 32 k-points) to 21 min (108 atoms, 45 k-points, cell with vacuum) on 16 vCPUs (AMD EPYC), summing to 3.1 h.", "r²SCAN+U relaxation in a fixed cell, 8 runs (spin-polarised, cell with vacuum): from 1.7 min (72 atoms, 6 k-points, 6 steps) to 12 min (108 atoms, 24 k-points, 7 steps) on 16 vCPUs (AMD EPYC), summing to 35 min.", "r²SCAN+U single point with band energies, 3 runs (spin-polarised): from 18 s (36 atoms, 24 k-points, bands at 1 k-point) to 12 min (108 atoms, 54 k-points, bands at 14 k-points, cell with vacuum) on 16 vCPUs (AMD EPYC), summing to 17 min.", "HSE06 single point with band energies (36 atoms, 24 k-points, bands at 3 k-points, spin-polarised): 96 s on 32 vCPUs (AMD EPYC).", "HSE06 single point (72 atoms, 2 k-points, spin-polarised, cell with vacuum): 2.5 min on 16 vCPUs (AMD EPYC).", "HSE06 single point, 2 runs (72 atoms, spin-polarised, cell with vacuum): 11 min (8 k-points) and 29 min (9 k-points) on 32 vCPUs (AMD EPYC).", "Together these used 94 vCPU-hours.", "These runs were for 8 cuts of its faces together."]}}